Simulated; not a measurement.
{"formula": "Co2PtTe4", "space_group": "Fd-3m", "property": "relaxed structure and formation energy", "method": {"name": "r²SCAN", "program": "our DFT code", "known_error": "On compounds other than oxides and halides in our tests, it missed measured formation enthalpies by 0.06 eV per atom and volumes by 1.6% on average. Its competing phases and elements may have used any of our builds. Put on one zero, their energies agreed within 0.13 meV per atom in nine of ten, but about one magnetic run in fifty ended in another state."}, "notes": ["A learned potential took the relaxation's first steps, and DFT finished it. No distortion of lower symmetry was looked for, except any that an order of spins or orbitals brings, so the crystal may be unstable against one.", "The values with spin–orbit coupling rest on a further run, with no atom moved. All the others leave it out. In our tests on six compounds, our DFT code and VASP differed by 0.01 eV per atom on average in the coupling's effect on the formation energy.", "The hull is built from a list of measured and predicted phases of these elements, in the same method. Most of those were relaxed by a learned potential and then loosely by DFT, which in a few left the potential's cell as it was.", "In our tests the cohesive energies of 22 transition metals missed by 0.4 eV per atom on average, and a compound carries its elements' errors in proportion.", "The states at the Fermi level are averaged over about 0.1 eV.", "The formation energy is relative to ferromagnetic fcc Co (lower in r²SCAN than its usual form), fcc Pt and trigonal Te.", "Our list of phases has no other structure of this formula, so none was compared.", "r²SCAN puts the magnetic metals Cr, Fe and Co too low in energy beside many of their compounds, so this crystal's energy above the hull may be too high."], "values": {"formation_energy_eV_per_atom": -0.201, "energy_above_hull_meV_per_atom": 62, "cohesive_energy_eV_per_atom": 3.66, "band_gap_eV": 0.0, "states_at_fermi_level_per_eV_per_atom": 0.32, "unenhanced_sommerfeld_coefficient_mJ_per_K2_per_mol_of_atoms": 0.75, "density_g_per_cm3": 8.81, "volume_Å3_per_atom": 22.16, "magnetic_order": "none", "formation_energy_with_spin_orbit_eV_per_atom": -0.181, "band_gap_with_spin_orbit_eV": 0.0, "states_at_fermi_level_with_spin_orbit_per_eV_per_atom": 0.31, "dimensions_of_bonding": 3, "is_polar": false, "nearest_neighbours_Å": {"Co–Te": 2.55, "Pt–Te": 2.57}, "neighbours": {"Co": "6 Te at 2.55 Å [CoTe₆ octahedron, angles 83 to 97°]", "Pt": "4 Te at 2.57 Å [PtTe₄ tetrahedron]", "Te": "3 Co at 2.55 Å and 1 Pt at 2.57 Å"}, "shortest_distances_of_other_pairs_Å": {"Co–Co": 3.8}, "lowest_mixture_of_other_formulas": [{"formula": "CoPt2Te6", "space_group": "P-31m", "share_of_atoms": 0.643, "formation_energy_eV_per_atom": -0.353, "structure_is_by_analogy": true}, {"formula": "CoTe2", "space_group": "Pnnm", "share_of_atoms": 0.214, "formation_energy_eV_per_atom": -0.167, "structure_is_from": "the Materials Project"}, {"formula": "Co", "share_of_atoms": 0.143}], "energy_above_that_mixture_meV_per_atom": 62}, "structure": {"origin_choice": 2, "cell": {"a": 10.746}, "sites": [["Co", "16c", 0, 0, 0], ["Pt", "8b", 0.375, 0.375, 0.375], ["Te", "32e", 0.2367, 0.2367, 0.2367]], "relaxed_in": "r²SCAN", "before_relaxation": {"source": "a guess, made by putting other elements into a known structure and scaling its cell", "space_group": "Fd-3m", "origin_choice": 2, "cell": {"a": 10.722}, "sites": [["Co", "16c", 0, 0, 0], ["Pt", "8b", 0.375, 0.375, 0.375], ["Te", "32e", 0.2357, 0.2357, 0.2357]]}}, "notes_on_the_results": {"notes": ["Through its 6 Te, Co shares edges with 6 Co, and corners with 6 Pt. Through its 4 Te, Pt shares corners with 12 Co.", "No lower state came from starting with parallel or opposed spins."]}, "run_times": {"relaxation_and_ground_state": ["The learned potential PET-OMat, first guess at the structure, which DFT may not use (14 atoms): 8 s on 4 vCPUs (Intel Xeon).", "Our DFT code, r²SCAN single point, 9 runs (14 atoms): from 9 s (128 k-points, light settings) to 24 s (128 k-points, spin-polarised, light settings) on 4 vCPUs, summing to 2.4 min.", "Our DFT code, r²SCAN single point, 6 runs (spin-polarised, light settings): from 8 s (14 atoms, 5×5×5 k-mesh) to 42 s (28 atoms, 64 k-points) on 16 vCPUs (AMD EPYC), summing to 2.4 min.", "Our DFT code, r²SCAN relaxation (14 atoms, 5×5×5 k-mesh, 5 steps): 17 s on 4 vCPUs (Intel Xeon).", "Our DFT code, r²SCAN single point with band energies (14 atoms, 6×6×6 k-mesh, bands at 47 k-points): 9 s on 16 vCPUs (AMD EPYC).", "Our DFT code, r²SCAN single point with density of states (14 atoms, 4×4×4 k-mesh, 8×8×8 k-mesh for the density of states): 13 s on 4 vCPUs (AMD EPYC).", "Our DFT code, r²SCAN+SOC single point with density of states (14 atoms, 4×4×4 k-mesh, 8×8×8 k-mesh for the density of states): 21 s on 16 vCPUs (AMD EPYC).", "Together these used 59 vCPU-minutes."]}}